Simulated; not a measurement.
{"formula": "SrS", "space_group": "Pm-3m", "property": "phonon spectrum", "method": {"name": "harmonic phonons by finite displacements in r²SCAN", "program": "The DFT code for the forces and phonopy 4.13 for the interpolation, with our own scripts for the force constants and sums", "known_error": "In our tests of r²SCAN on insulators without moments, the highest optical frequency at Γ, without any longitudinal shift, was typically 1.3% from the measured one (91 crystals) and the entropy at 298 K 1.2% (62), with nine in ten within about 6 and 4%, but one soft polar mode was 30% too low."}, "notes": ["The force constants are from frozen waves at 20 distinct wavevectors, on a superlattice that is at least 21 Å across.", "The LO–TO splitting is from Born charges and ε∞ found by perturbation theory with r²SCAN.", "The optical frequencies at Γ are without the shift of the longitudinal modes.", "The sums over the modes are given whether or not the crystal survives to each temperature, and leave out anharmonicity and thermal expansion.", "An instability between the calculated wavevectors could be missed, as could a weak one to a uniform strain.", "The Debye temperature is that of a Debye spectrum with the same mean frequency, and can lie far from the usual one, which rests on the sound waves.", "The dispersion's lines are in the reciprocal axes of the conventional cell, and run from Γ up to the wave that doubles the primitive cell. A point with * is interpolated, which is least sure for the lowest branches, and can make a real mode imaginary. At ζ = 0 the longitudinal modes have their shift for that direction.", "The remaining notes are on the crystal's structure and ground state.", "A real form can lie above another if it is made at high pressure or temperature. DFT can also misrank two forms, as r²SCAN puts rutile above anatase, and hcp Co above bcc.", "The gap in r²SCAN is typically 20 to 30% too narrow, by our tests."], "values": {"has_imaginary_modes": false, "highest_frequency_cm-1": 272, "optical_frequencies_at_gamma_cm-1": [125, 125, 125], "highest_longitudinal_frequency_at_gamma_cm-1": 272, "frequencies_at_zone_boundary_cm-1": {"M": [14, 30, 129, 129, 218, 218], "X": [45, 45, 111, 111, 186, 263], "R": [127, 127, 127, 215, 215, 215]}, "dispersion_cm-1": {"(ζ, 0, 0)": {"ζ = 0": [0, 0, 0, 125, 125, 272], "ζ = 1/8*": [15, 15, 70, 124, 124, 271], "ζ = 1/4*": [30, 30, 119, 119, 129, 270], "ζ = 3/8*": [41, 41, 114, 114, 170, 266], "ζ = 1/2": [45, 45, 111, 111, 186, 263]}, "(ζ, ζ, 0)": {"ζ = 0": [0, 0, 0, 125, 125, 272], "ζ = 1/8*": [19, 63, 73, 121, 146, 263], "ζ = 1/4*": [26, 100, 105, 121, 186, 245], "ζ = 3/8*": [21, 68, 122, 134, 210, 226], "ζ = 1/2": [14, 30, 129, 129, 218, 218]}, "(ζ, ζ, ζ)": {"ζ = 0": [0, 0, 0, 125, 125, 272], "ζ = 1/8*": [63, 63, 73, 146, 146, 255], "ζ = 1/4*": [98, 98, 108, 183, 183, 224], "ζ = 3/8*": [119, 119, 121, 207, 207, 208], "ζ = 1/2": [127, 127, 127, 215, 215, 215]}}, "density_of_states": {"bin_width_cm-1": 20, "percent_of_modes": [0, 5, 7, 7, 8, 13, 17, 8, 7, 6, 8, 7, 6, 2]}, "mean_frequency_cm-1": 140, "mean_frequency_by_element_cm-1": {"Sr": 100, "S": 179}, "debye_temperature_of_the_mean_frequency_K": 268, "widest_gap_cm-1": 0, "zero_point_energy_meV_per_atom": 25.9, "vibrational_free_energy_meV_per_atom": {"50 K": 25, "100 K": 20, "200 K": -4, "298 K": -39, "600 K": -189, "1000 K": -449}, "vibrational_entropy_J_per_K_mol_atoms": {"50 K": 5.6, "100 K": 15.1, "200 K": 29.3, "298 K": 38.6, "600 K": 55.7, "1000 K": 68.3}, "isochoric_heat_capacity_J_per_K_mol_atoms": {"50 K": 9.4, "100 K": 17.7, "200 K": 22.6, "298 K": 23.9, "600 K": 24.7, "1000 K": 24.8}, "isochoric_specific_heat_at_298_K_J_per_g_K": 0.399, "mean_on_site_force_constant_N_per_m": {"Sr": 61, "S": 66}, "rms_displacement_along_one_axis_at_298_K_Å": {"Sr": 0.14, "S": 0.118}, "rms_displacement_along_one_axis_at_0_K_Å": {"Sr": 0.05, "S": 0.059}}, "measured": ["Measured on SrS (cubic, Fm-3m): heat capacity 48.6 J/(mol K), or 24.3 J/(K·mol of atoms).", "Measured on SrS (Fm-3m): heat capacity 48.7 J/(mol K) (298 K).", "Measured on SrS (Fm-3m): standard entropy 69.1 J/(mol K) (298 K).", "Measured on SrS (cubic, Fm-3m): standard entropy 68.2 J/(mol K) (298 K).", "Measured on SrS (NaCl type, Fm-3m): zone-centre LO phonon 284 cm⁻¹.", "Measured on SrS (NaCl type, Fm-3m): zone-centre TO phonon 194 cm⁻¹.", "Measured on SrS (Fm-3m): zone-centre TO phonon 185 cm⁻¹."], "structure": {"cell": {"a": 3.652}, "sites": [["Sr", "1a", 0, 0, 0], ["S", "1b", 0.5, 0.5, 0.5]], "relaxed_in": "r²SCAN", "starting_structure": "a calculated one from the Materials Project"}, "ground_state": {"method": "r²SCAN", "program": "dft", "energy_above_hull_meV_per_atom": 302, "magnetic_order": "none"}, "notes_on_the_results": {"notes": ["The zone's boundary is listed only where a wave doubles the cell. The softest mode there has 100% of its kinetic energy on Sr. Sr moves furthest.", "The spectrum has no gap wider than 6 cm⁻¹.", "The remaining notes are on the crystal's structure and ground state.", "The crystal lies 302 meV per atom above another structure of this formula, a measured one (COD 7101265) in space group Fm-3m."]}, "run_times": {"this_property": ["r²SCAN single point, 29 runs: from 5 s (2 atoms, 432 k-points) to 30 s (12 atoms, 72 k-points) on 4 vCPUs (AMD EPYC), summing to 9.4 min.", "r²SCAN DFPT permittivity and Born charges with their ground state (2 atoms, 500 k-points, further k-points of its own for the field's response): 10 s on 4 vCPUs (AMD EPYC).", "phonopy, phonon spectrum and thermal properties from given force constants (2 atoms): 1 s on 4 vCPUs (Intel Xeon).", "phonopy, phonon density of states from given force constants (2 atoms): 4 s on 4 vCPUs (Intel Xeon).", "phonopy, phonon dispersion from given force constants (2 atoms): 1 s on 4 vCPUs (Intel Xeon).", "Together these used 39 vCPU-minutes."]}}